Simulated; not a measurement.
{"formula": "CsTm5Te8", "space_group": "C2/m", "property": "band gap", "method": {"name": "HSE06, without phonons or spin–orbit coupling, but for the values that name the coupling", "program": "our DFT code", "known_error": "In our tests on six semiconductors with 4f electrons in the core, HSE06's gap was narrower than the measured one, mostly an edge of absorption, by 0.35 eV on average and by up to 0.6."}, "notes": ["HSE06's band edges were sought on its k-mesh, at points where the ground state's bands lie at or near their edges, and where its own levels pointed to a narrower gap. So a place that symmetry doesn't fix is usually taken from those bands, and is only rough.", "Real 4f levels can lie within the gap, and absorb light below it.", "Coordinates of k are in the reciprocal axes of the conventional cell.", "The remaining notes are on the crystal's structure and ground state.", "Tm is calculated as trivalent, with its 4f electrons held in the core, so their moment and levels are left out. Its PAW file is pslibrary's, regenerated with an added f projector that was set by agreement with VASP.", "Tm's empty 4f level may really lie below the conduction band, and narrow the gap.", "The ground state's values with spin–orbit coupling are our DFT code's without it, plus the changes that VASP finds in r²SCAN, since our DFT code can't add it with our PAW files that hold 4f electrons in the core."], "caution": "The crystal's structure or ground state is in some doubt; see the notes after the results.", "structure": {"cell": {"a": 22.102, "b": 4.311, "c": 10.604, "beta": 103.79}, "sites": [["Cs", "2a", 0, 0, 0], ["Tm", "2d", 0, 0.5, 0.5], ["Tm", "4i", 0.156, 0, 0.4712], ["Tm", "4i", 0.2041, 0, 0.8459], ["Te", "4i", 0.0751, 0, 0.6645], ["Te", "4i", 0.2649, 0, 0.3434], ["Te", "4i", 0.3358, 0, -0.0009], ["Te", "4i", 0.4157, 0, 0.6878]], "relaxed_in": "r²SCAN+rVV10", "starting_structure": "a calculated one from the Alexandria database"}, "values": {"band_gap_eV": 1.43, "gap_type": "indirect", "valence_top_at": "Γ", "conduction_bottom_at": "zone-boundary point k = (1, 0, 0)", "least_direct_gap_eV": 1.62, "least_direct_gap_at": "near k = (0.24, 0, 0)", "band_gap_with_spin_orbit_eV": 1.15, "least_direct_gap_with_spin_orbit_eV": 1.36}, "ground_state": {"method": "r²SCAN+rVV10", "program": "our DFT code", "energy_above_hull_meV_per_atom": 1, "band_gap_eV": 1.13, "band_gap_with_spin_orbit_eV": 0.85, "magnetic_order_without_4f_moments": "none"}, "notes_on_the_results": {"notes": ["At their nearest, the two edges' k-points lie 0.29 Å⁻¹ apart.", "The gap with spin–orbit coupling is HSE06's, less the 0.28 eV that the coupling takes from the gap in VASP's r²SCAN on this structure. That is only an estimate, and may be too wide, since VASP's band edges weren't searched for. The least direct gap with it is estimated in the same way. The coupling can't be added in our DFT code, since our PAW files with 4f electrons in the core are only scalar-relativistic.", "The remaining notes are on the crystal's structure and ground state.", "The ground state's band edges weren't searched for again with spin–orbit coupling, so its gap with that may be too wide."]}, "run_times": {"this_property": ["Our DFT code, HSE06 single point with band energies (14 atoms, 48 k-points, bands at 5 k-points): 1.7 h on 32 vCPUs (Intel Xeon)."]}}